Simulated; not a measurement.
{"formula": "Mg12RuIn6", "space_group": "R-3", "property": "relaxed structure and formation energy", "method": {"name": "r²SCAN", "program": "dft", "known_error": "On alloys and other crystals with few anions or none in our tests, it missed measured formation enthalpies by 0.05 eV per atom and volumes by 1.5% on average. Its competing phases and elements may have used any of our builds. Put on one zero, their energies agreed within 0.13 meV per atom in nine of ten, but about one magnetic run in fifty ended in another state."}, "notes": ["A learned potential took the relaxation's first steps, and DFT finished it. No distortion of lower symmetry was looked for, except any that an order of spins or orbitals brings, so the crystal may be unstable against one.", "The hull is built from a list of measured and predicted phases of these elements, in the same method. Most of those were relaxed by a learned potential and then loosely by DFT, which in a few left the potential's cell as it was.", "In our tests the cohesive energies of 22 transition metals missed by 0.4 eV per atom on average, and a compound carries its elements' errors in proportion.", "The states at the Fermi level are averaged over about 0.1 eV.", "A label such as Mg1 counts that element's sites, in the structure's order.", "The formation energy is relative to hcp Mg, hcp Ru and tetragonal In.", "Our list of phases has no other structure of this formula, so none was compared."], "values": {"formation_energy_eV_per_atom": -0.088, "energy_above_hull_meV_per_atom": 47, "cohesive_energy_eV_per_atom": 2.26, "band_gap_eV": 0.0, "states_at_fermi_level_per_eV_per_atom": 0.38, "unenhanced_sommerfeld_coefficient_mJ_per_K2_per_mol_of_atoms": 0.89, "density_g_per_cm3": 4.34, "volume_Å3_per_atom": 21.8, "magnetic_order": "none", "dimensions_of_bonding": 3, "is_polar": false, "nearest_neighbours_Å": {"Mg–Ru": 2.86, "Ru–In": 2.95, "Mg–In": 2.96}, "neighbours": {"Mg1": "1 Ru at 2.86 Å, 6 Mg at 2.98 to 3.70 Å and 5 In at 3.03 to 3.40 Å", "Mg2": "4 In at 2.96 to 3.14 Å and 8 Mg at 3.05 to 3.70 Å", "Ru": "6 Mg at 2.86 Å and 6 In at 2.95 Å [icosahedron]", "In": "1 Ru at 2.95 Å, 9 Mg at 2.96 to 3.40 Å and 2 In at 3.10 Å [distorted icosahedron]"}, "lowest_mixture_of_other_formulas": [{"formula": "Mg2In", "space_group": "P-62m", "share_of_atoms": 0.853, "formation_energy_eV_per_atom": -0.13, "structure_is_from": "the Materials Project"}, {"formula": "Mg3Ru2", "space_group": "P4_132", "share_of_atoms": 0.105, "formation_energy_eV_per_atom": -0.138, "structure_is_from": "the Materials Project"}, {"formula": "RuIn3", "space_group": "P4_2/mnm", "share_of_atoms": 0.042, "formation_energy_eV_per_atom": -0.243, "structure_is_from": "the Materials Project"}], "energy_above_that_mixture_meV_per_atom": 47}, "structure": {"cell": {"a": 10.532, "c": 12.935}, "sites": [["Mg", "18f", 0.0366, 0.1787, 0.8234], ["Mg", "18f", 0.0618, 0.8533, 0.4092], ["Ru", "3a", 0, 0, 0], ["In", "18f", 0.0301, 0.4321, 0.7094]], "relaxed_in": "r²SCAN", "before_relaxation": {"source": "a calculated one from the Alexandria database", "space_group": "R-3", "cell": {"a": 10.66, "c": 12.914}, "sites": [["Mg", "18f", 0.0377, 0.1788, 0.8238], ["Mg", "18f", 0.0604, 0.8547, 0.4085], ["Ru", "3a", 0, 0, 0], ["In", "18f", 0.0285, 0.431, 0.7101]]}}, "notes_on_the_results": {"notes": ["No lower state came from starting with parallel or opposed spins."]}, "run_times": {"relaxation_and_ground_state": ["The learned potential PET-MAD, first guess at the structure, which DFT may not use (19 atoms): 15 s on 4 vCPUs (Intel Xeon).", "r²SCAN single point, 2 runs (19 atoms): 6 s (81 k-points, light settings) and 11 s (3×3×3 k-mesh, spin-polarised) on 4 vCPUs (AMD EPYC).", "r²SCAN single point, 7 runs: from 3 s (19 atoms, 100 k-points, light settings) to 88 s (38 atoms, 64 k-points, spin-polarised, light settings) on 16 vCPUs, summing to 2.7 min.", "r²SCAN relaxation (19 atoms, 108 k-points, 4 steps): 11 s on 16 vCPUs (AMD EPYC).", "r²SCAN single point with band energies (19 atoms, 108 k-points, bands at 100 k-points): 19 s on 16 vCPUs (Intel Xeon).", "Together these used 53 vCPU-minutes."]}}